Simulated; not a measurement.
{"material": "amorphous SiO₂", "defect": "interstitial Cl", "method": "These results are calculated by density functional theory, in the hybrid HSE06 unless a key names another functional. The film is modelled by 6 periodic cells, with no surface, which were chosen from 12 for a low energy, a wide gap and few dangling bonds. First the learned potential PET-MAD-S 1.6 quenched them from the melt at about 80 K/ps, with springs to keep hot anions from pairing. r²SCAN then aged each by keeping whichever of over 100 local disturbances lowered it, and r²SCAN+rVV10 relaxed it to zero stress. Plain r²SCAN then relaxed its atoms once more. Each site is a random hollow of a cell. The film only relaxes about the defect, and isn't melted or annealed with it, so an impurity that was there during growth may be bonded otherwise. The search can move the defect by a bond or more, and to another place at each charge. Our plane-wave PAW DFT code relaxed each charge at fixed volume and spin, first in r²SCAN (500 eV) from distorted starts and from the neighbouring charges' structures, and then in HSE06 (450 eV) from the best of those, at the k-point (¼, ¼, ¼), with Γ too for the band edges. Spin–orbit coupling and zero-point motion are left out. Charged cells have Kumagai and Oba's correction, and vertical levels that of Gake et al., both in our own code, with the film's dielectric constants from perturbation theory in r²SCAN, at Γ in one to three of its cells.", "known_error": "In our tests, mostly on vacancies, H and main-group guests in oxides and nitrides, a site's thermodynamic level in HSE06 moved by 0.05 eV in VASP at the same structures (root mean square), by 0.2 in a cell four times as large, and by 0.2 with 60% more starts, which moved a mean of six sites by 0.1. Most hardly moved, and a few by 1 eV or more. Those starts moved HSE06's vertical levels by 0.4 eV, and formation energies in both HSE06 and r²SCAN by 0.2, apart from two sites in Si₃N₄. Where we compared them, HSE06's gaps of such cells lay from about 1.5 eV under measured ones (SiO₂ and AlN) to about 1 over (Nb₂O₅), so whether a level near an edge is in a real film's gap isn't settled.", "check_against_measurements": "In HSE06, eleven vertical levels in amorphous oxides were 0.9 eV from measured absorption, photoemission and detrapping energies (root mean square), which misses our bar of 0.6, though an absorption also has the attraction that these leave out. The error in a change was 1.2 eV, against 2.1 for predicting none. HSE06's thermodynamic levels in two silicate glasses failed against redox potentials in melts: under 80% of pairs were in order, and changes were worse than predicting none. A melt compensates each charge and these cells don't, and the errors follow the defect's charge, by about 1 eV for each unit.", "warnings": ["Some of these results are doubtful; see the notes after them."], "definitions": "A level is the Fermi level at which two relaxed charges are equal in energy, whatever barrier lies between them. A vertical level keeps the atoms of its first charge, and has no attraction between electron and hole. Each method's edges are its own highest filled and lowest empty levels of the same cell with nothing added. They can be tail states, and they and the film's own traps can lie on the miscoordinated atoms that a fast quench leaves. U is the level at which a charge gains an electron less that at which it loses one. It is given only at sites where every carrier is on or beside the defect, so its mean needn't be the difference of the mean levels. A carrier counts as spread if under about half of it lies in a sphere of 15 atoms' volume. So small a cell can't hold a shallow, hydrogen-like state. A state with no unpaired electron is spin-restricted. Each method has its own state of each charge, which is the lowest that it found, except that one with a spread carrier has to be 0.7 eV lower to count, and one with a carrier trapped elsewhere 0.5 eV. Charges that weren't tried can be lower, as the film itself can trap further carriers. A bond is any contact within 0.45 Å of the covalent radii's sum that no third atom bridges at over 80°. Formation energies have the Fermi level at the method's own valence edge, and exchange atoms with Cl₂ molecules. They leave out what the glass itself gained, where undoing the defect shows a gain. An atom's spin or share is that in its Voronoi cell.", "charges_tried": ["+1", "0", "−1"], "site": "1 of 6", "place_angstrom": [3.64, 4.06, 9.4], "the_host_cells_atoms_by_number_of_bonds_in_r2scan": {"O": {"2": 72}, "Si": {"4": 36}}, "structure_before_relaxing_made_from_the_r2scan_host": {"lattice_angstrom": [[11.376, -0.183, 0.083], [-0.183, 11.779, 0.377], [0.083, 0.377, 11.96]], "positions_angstrom": {"O1": [1.97, 9.82, 11.91], "O2": [2.3, 9.64, 4.19], "O3": [10.48, 2.21, 10.49], "O4": [1.3, 4.61, 3.98], "O5": [5.87, 3.27, 6.01], "O6": [4.55, 8.43, 3.78], "O7": [4.61, 11.02, 4.01], "O8": [11.03, 9.3, 10.87], "O9": [1.16, 7.24, 3.78], "O10": [1.61, 10.75, 9.49], "O11": [3.93, 6.27, 11.7], "O12": [4.97, 10.13, 6.44], "O13": [10.45, 5.49, 7.13], "O14": [9.49, 6.19, 12.12], "O15": [6.29, 6.56, 4.25], "O16": [8.74, 8.62, 4.32], "O17": [3.85, 6.69, 9.14], "O18": [0.23, 9.35, 2.57], "O19": [5.28, 1.68, 1.22], "O20": [6.49, 10.69, 10.13], "O21": [9.2, 9.83, 6.56], "O22": [8.81, 4.47, 2.39], "O23": [4.32, 10.02, 8.95], "O24": [0.41, 2.1, 4.07], "O25": [6.4, 5.69, 6.76], "O26": [2.71, 11.08, 7.15], "O27": [5.01, 6.68, 1.91], "O28": [6.47, 3.86, 8.61], "O29": [10.86, 10.85, 0.69], "O30": [0.01, 9.15, 5.22], "O31": [6.12, 5.9, 10.27], "O32": [1.33, 6.48, 8.06], "O33": [1.57, 1.25, 7.79], "O34": [4.58, 4.18, 1.63], "O35": [8.68, 10.7, 11.4], "O36": [2.53, 0.57, 12.23], "O37": [7.26, 2.81, 3.79], "O38": [0.4, 1.68, 1.44], "O39": [8.39, 0.94, 9.36], "O40": [8.34, 3.88, 6.79], "O41": [9.13, 7.06, 2.36], "O42": [0.98, 3.34, 6.29], "O43": [11.14, 4.56, 11.08], "O44": [3.51, 9.99, 1.9], "O45": [5.22, 8.38, 10.73], "O46": [10.27, 3.97, 5.01], "O47": [10.62, 11.44, 3.35], "O48": [2.98, 8.46, 7.41], "O49": [6.85, 8.41, 2.46], "O50": [8.49, 4.7, 10.19], "O51": [8.59, 6.02, 5.35], "O52": [1.84, 8.19, 9.87], "O53": [10.85, 8.11, 7.69], "O54": [10.34, 6.46, 9.56], "O55": [6.0, 0.86, 5.24], "O56": [10.48, 1.89, 7.87], "O57": [2.49, 5.82, 1.98], "O58": [6.36, 3.37, 11.1], "O59": [7.77, 2.43, 1.17], "O60": [2.82, 2.29, 1.79], "O61": [9.56, 1.97, 2.91], "O62": [0.11, 10.85, 7.28], "O63": [9.08, 9.69, 2.03], "O64": [10.58, 11.65, 9.97], "O65": [0.95, 3.55, 8.92], "O66": [7.04, 0.82, 11.59], "O67": [11.23, 5.51, 2.11], "O68": [4.67, 2.54, 3.69], "O69": [4.29, 10.86, 11.42], "O70": [7.08, 10.49, 5.05], "O71": [1.66, 2.88, 11.32], "O72": [7.17, 8.11, 6.27], "Si73": [8.43, 8.43, 2.76], "Si74": [10.99, 1.27, 2.9], "Si75": [2.52, 7.44, 8.6], "Si76": [9.83, 5.47, 10.72], "Si77": [10.29, 10.69, 11.25], "Si78": [1.83, 1.63, 0.7], "Si79": [5.08, 9.95, 10.34], "Si80": [6.75, 4.14, 7.05], "Si81": [5.96, 2.37, 4.67], "Si82": [9.43, 4.84, 6.08], "Si83": [3.73, 9.78, 3.46], "Si84": [5.6, 11.08, 5.29], "Si85": [8.33, 2.94, 2.59], "Si86": [7.11, 6.62, 5.65], "Si87": [11.09, 6.58, 8.14], "Si88": [2.96, 10.51, 0.49], "Si89": [1.41, 11.43, 8.04], "Si90": [4.35, 2.66, 2.11], "Si91": [10.75, 9.39, 6.72], "Si92": [0.4, 3.38, 10.44], "Si93": [3.75, 9.9, 7.46], "Si94": [4.8, 6.82, 10.46], "Si95": [0.4, 3.55, 4.8], "Si96": [1.25, 9.54, 10.5], "Si97": [0.92, 8.83, 3.95], "Si98": [9.98, 1.26, 9.28], "Si99": [6.57, 1.88, 0.26], "Si100": [9.66, 5.68, 1.75], "Si101": [1.19, 5.85, 2.94], "Si102": [0.66, 2.57, 7.66], "Si103": [8.03, 9.31, 5.59], "Si104": [5.67, 7.51, 3.1], "Si105": [7.53, 11.69, 10.82], "Si106": [10.56, 10.31, 2.19], "Si107": [3.94, 5.63, 1.33], "Si108": [6.88, 4.48, 10.05], "Cl109": [3.64, 4.06, 9.4]}}, "gap_in_hse06_ev": 7.56, "gap_in_r2scan_ev": 6.42, "levels": [{"charges": "+1/0", "above_valence_edge_in_hse06_ev": 1.41, "below_conduction_edge_in_hse06_ev": 6.15, "above_valence_edge_in_r2scan_ev": 0.47}, {"charges": "0/−1", "above_valence_edge_in_hse06_ev": 3.69, "below_conduction_edge_in_hse06_ev": 3.87, "above_valence_edge_in_r2scan_ev": 2.74}], "vertical_levels": [{"from_charge": "+1", "to_charge": "0", "above_valence_edge_in_hse06_ev": 5.11, "below_conduction_edge_in_hse06_ev": 2.45}, {"from_charge": "0", "to_charge": "−1", "above_valence_edge_in_hse06_ev": 4.88, "below_conduction_edge_in_hse06_ev": 2.68}, {"from_charge": "−1", "to_charge": "0", "above_valence_edge_in_hse06_ev": 1.55, "below_conduction_edge_in_hse06_ev": 6.02}], "u_by_charge_in_hse06_ev": {"0": 2.28}, "states_in_hse06": [{"charge": "+1", "unpaired_electrons": 0, "carriers": "on or beside the defect", "lowest_of_the_charges_tried_at_fermi_levels": "below 1.41 eV", "formation_energy_in_hse06_ev": -0.14, "formation_energy_in_r2scan_ev": 0.58, "correction_included_in_hse06_ev": 0.57, "bonds_of_the_added_Cl": "O at 1.71 Å", "new_bonds_between_anions": ["O58–Cl109 at 1.71 Å"], "other_minima": [{"uncorrected_energy_over_this_in_hse06_ev": 1.06, "unpaired_electrons": 2}], "unpaired_electrons_tried_in_either_method": [0, 2], "starts": {"HSE06": 3, "r²SCAN": 29}, "largest_force_ev_per_angstrom": 0.039, "relaxed_positions_of_atoms_that_moved_over_0.15_angstrom": {"O50": [8.47, 4.64, 10.33], "O58": [6.18, 3.31, 11.03], "O59": [7.72, 2.61, 1.06], "O61": [9.51, 1.97, 2.75], "Cl109": [4.56, 3.02, 10.53]}}, {"charge": "0", "unpaired_electrons": 1, "carriers": "on or beside the defect", "lowest_of_the_charges_tried_at_fermi_levels": "above 1.41 eV and below 3.69 eV", "formation_energy_in_hse06_ev": 1.27, "formation_energy_in_r2scan_ev": 1.05, "bonds_of_the_added_Cl": "none", "atoms_with_most_spin": [{"atom": "Cl109", "spin": 0.91}], "unpaired_electrons_tried_in_either_method": [1], "starts": {"HSE06": 1, "r²SCAN": 32}, "largest_force_ev_per_angstrom": 0.016, "relaxed_positions_of_atoms_that_moved_over_0.15_angstrom": {"Cl109": [4.19, 2.14, 8.75]}}, {"charge": "−1", "unpaired_electrons": 0, "lowest_of_the_charges_tried_at_fermi_levels": "above 3.69 eV", "formation_energy_in_hse06_ev": 4.96, "formation_energy_in_r2scan_ev": 3.78, "correction_included_in_hse06_ev": 0.28, "bonds_of_the_added_Cl": "Si at 2.31 Å", "unpaired_electrons_tried_in_either_method": [0], "starts": {"HSE06": 2, "r²SCAN": 18}, "largest_force_ev_per_angstrom": 0.017, "relaxed_positions_of_atoms_that_moved_over_0.15_angstrom": {"O3": [10.08, 2.37, 10.36], "O5": [6.16, 3.23, 5.95], "O6": [4.6, 8.49, 3.91], "O12": [5.04, 10.23, 6.53], "O13": [10.46, 5.71, 7.03], "O14": [9.5, 6.35, 12.04], "O18": [0.17, 9.52, 2.62], "O19": [5.53, 1.74, 1.27], "O20": [6.53, 10.56, 10.04], "O22": [8.7, 4.47, 2.14], "O24": [0.41, 2.04, 4.31], "O27": [4.84, 6.78, 1.99], "O34": [4.72, 4.28, 1.62], "O36": [2.68, 0.49, 12.23], "O37": [7.61, 2.64, 3.75], "O38": [0.98, 1.19, 1.84], "O39": [8.35, 0.77, 9.15], "O40": [8.45, 3.99, 7.0], "O42": [0.95, 3.48, 6.41], "O47": [10.31, 11.57, 3.41], "O50": [8.47, 4.95, 10.04], "O53": [10.91, 8.25, 7.73], "O55": [6.14, 0.85, 5.16], "O58": [6.72, 3.4, 11.19], "O59": [8.06, 2.08, 1.18], "O60": [3.02, 2.34, 1.82], "O61": [10.09, 2.35, 2.65], "O64": [10.63, 11.81, 10.07], "O65": [0.87, 3.4, 9.08], "O66": [7.05, 0.77, 11.45], "O68": [4.96, 2.67, 3.64], "O69": [4.45, 10.73, 11.52], "O71": [0.97, 2.67, 11.69], "Si74": [11.22, 1.26, 2.98], "Si76": [9.82, 5.6, 10.65], "Si78": [2.1, 1.63, 0.64], "Si81": [6.23, 2.36, 4.59], "Si85": [8.59, 2.88, 2.46], "Si90": [4.54, 2.74, 2.06], "Si92": [0.12, 3.32, 10.53], "Si99": [6.77, 1.8, 0.25], "Si106": [10.45, 10.43, 2.25], "Cl109": [3.59, 2.85, 10.97]}}], "notes_on_the_results": {"warnings": ["HSE06 often shares a hole between two O in silica, as at five of our six sites of Al there, where spin resonance finds it on one."]}}